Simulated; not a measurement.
{"formula": "Ba2MgAsP", "space_group": "Cmc2_1", "property": "dielectric response", "method": {"name": "r²SCAN perturbation theory for the field, and r²SCAN+rVV10 finite displacements for the vibrations, at 0 K", "program": "dft", "known_error": "In our tests against measurements, in r²SCAN, electronic permittivities of main-group and closed-shell compounds were typically 4% too high (65 crystals), and static ones under 20 were 4% off (85, mostly measured at room temperature)."}, "notes": ["In our tests on crystals that have gaps under 1.5 eV and no Pb or Bi, the electronic permittivity was up to 40% off.", "The indices and the reflectance, at normal incidence, hold well below the gap and above the vibrations, and the polarisability is by Clausius and Mossotti's relation. A single permittivity is a mean over directions, and the single index and the reflectance follow from the mean electronic permittivity. The principal indices are listed lowest first, and the birefringence is their spread.", "Tensors have x along a and y in the plane of a and b, and a Born tensor is that of the atom at its site's listed position, with a row for each direction of the field. An element's sites are numbered in the structure's order.", "The listed frequencies are harmonic, at Γ and transverse, with each degenerate set given once. Stability away from Γ wasn't calculated.", "The static permittivity is for a cell that keeps its shape, so it leaves out any part from a piezoelectric strain.", "The remaining notes are on the crystal's structure and ground state.", "The gap in r²SCAN+rVV10 is typically 20 to 30% too narrow, by our tests."], "structure": {"cell": {"a": 4.539, "b": 17.186, "c": 7.99}, "sites": [["Ba", "4a", 0, 0.0417, 0], ["Ba", "4a", 0, 0.2008, 0.3191], ["Mg", "4a", 0, 0.4087, 0.1383], ["As", "4a", 0, 0.1686, 0.7116], ["P", "4a", 0, 0.4466, 0.8044]], "relaxed_in": "r²SCAN+rVV10", "starting_structure": "a calculated one, made by putting other elements into a structure from the Materials Project or the Crystallography Open Database and relaxing it with the learned potential PET-OMat"}, "values": {"static_permittivity": 15.6, "electronic_permittivity": 7.78, "ionic_permittivity": 7.85, "refractive_index": 2.79, "principal_refractive_indices": [2.729, 2.807, 2.829], "birefringence": 0.1, "reflectance_below_the_gap": 0.223, "electronic_polarisability_Å3_per_formula_unit": 25.8, "static_permittivity_tensor": [[15.7, 0, 0], [0, 15.8, 0], [0, 0, 15.4]], "electronic_permittivity_tensor": [[7.88, 0, 0], [0, 7.44, 0], [0, 0, 8.0]], "born_charges_e": [{"site": "Ba1", "mean": 2.28, "tensor": [[2.47, 0, 0], [0, 1.64, -0.06], [0, -0.09, 2.73]]}, {"site": "Ba2", "mean": 2.47, "tensor": [[2.34, 0, 0], [0, 2.96, -0.59], [0, -0.63, 2.12]]}, {"site": "Mg", "mean": 1.75, "tensor": [[2.02, 0, 0], [0, 1.58, -0.07], [0, 0.1, 1.66]]}, {"site": "As", "mean": -3.15, "tensor": [[-3.31, 0, 0], [0, -3.13, -0.07], [0, -0.07, -3.0]]}, {"site": "P", "mean": -3.36, "tensor": [[-3.51, 0, 0], [0, -3.06, 0.43], [0, 0.1, -3.52]]}], "infrared_active_frequencies_cm-1": [62, 70, 70, 78, 85, 102, 114, 115, 117, 123, 146, 154, 157, 185, 190, 197, 203, 211, 243, 254, 262, 263], "permittivity_that_each_adds": [0.09, 0.01, 0.04, 0.02, 0.0, 0.0, 1.37, 0.44, 0.97, 0.53, 0.47, 0.31, 0.07, 1.03, 0.06, 1.25, 0.0, 0.18, 0.0, 0.39, 0.51, 0.11], "other_optical_frequencies_cm-1": [59, 81, 111, 190, 262], "highest_polar_longitudinal_frequency_cm-1": 297}, "ground_state": {"method": "r²SCAN+rVV10", "program": "dft", "energy_above_hull_meV_per_atom": 9, "magnetic_order": "none"}, "notes_on_the_results": {"notes": ["Of the 7.85 that the ions add to the mean permittivity, 1.37 comes from the vibration at 114 cm⁻¹ (kinetic energy 63% Ba and 31% As), 1.25 from that at 197 cm⁻¹ (63% P and 28% Mg) and 1.03 from that at 185 cm⁻¹ (88% P). The polar vibrations' mean frequency, weighted by what each adds and taken over inverse squares, is 143 cm⁻¹. That leaves out those under 70 cm⁻¹, which together add only 0.09.", "The lowest optical vibration's kinetic energy is 93% Ba, and the highest one's 82% Mg."]}, "run_times": {"this_property": ["r²SCAN+rVV10 finite-difference Γ-point phonons with their ground state (10 atoms, 48 k-points): 72 s on 16 vCPUs (Intel Xeon).", "r²SCAN DFPT permittivity and Born charges with their ground state (10 atoms, 48 k-points, 384-point k-mesh for the density and further k-points of its own for the field's response): 4.9 min on 4 vCPUs (Intel Xeon 6975P-C).", "Together these used 39 vCPU-minutes."]}}